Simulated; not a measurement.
{"formula": "Hg2ZnS3", "space_group": "Cmc2_1", "property": "point defect", "of": {"defect": "S vacancy", "site": ["S", "8b", 0.1558, 0.1774, 0.3876]}, "method": {"name": "r²SCAN supercell at one k-point, searched from several starting structures in PBEsol, corrected for its size, and set against HSE06's band edges", "program": "VASP 6.6.1, with our DFT code for the band edges and the permittivity, and pydefect 0.10.1 for the correction", "known_error": "Seven anion vacancies' levels were 0.6 eV from measured ones on average; formation energies were 0.5 eV off for Schottky and Frenkel pairs, nearly all in halides, and a like calculation of neutral oxygen vacancies was 0.8 eV off."}, "caution": "Some of these results are doubtful; see the notes after them.", "structure": {"cell": {"a": 12.163, "b": 7.035, "c": 6.626}, "sites": [["Hg", "8b", 0.1621, 0.1712, 0], ["Zn", "4a", 0, 0.3397, 0.4985], ["S", "4a", 0, 0.3579, 0.8524], ["S", "8b", 0.1558, 0.1774, 0.3876]], "relaxed_in": "r²SCAN", "starting_structure": "a calculated one from the Alexandria database"}, "values": {"host_band_gap_eV": 1.26, "stable_charges": [2, 0], "transition_levels": [{"charges": "+2/0", "above_valence_band_eV": 0.78, "below_conduction_band_eV": 0.48}], "formation_energy_with_fermi_level_at_valence_band_top_eV": {"+2": -0.48, "0": 1.08, "-1": 3.13, "-2": 4.41}, "formation_energy_with_fermi_level_in_mid_gap_eV": 0.78, "growth_for_these_energies": {"favours_the_defect": "most", "chemical_potentials_from_elements_at_0_K_eV": {"S": -0.48}, "in_equilibrium_with": ["the phases into which the crystal would decompose, in its place", "elemental Hg", "solid HgS from the Materials Project"]}, "opposite_growth": {"chemical_potentials_from_elements_at_0_K_eV": {"S": 0.0}, "in_equilibrium_with": ["the phases into which the crystal would decompose, in its place", "elemental S"], "adds_to_formation_energy_eV": 0.48}}, "ground_state": {"method": "r²SCAN", "program": "our DFT code", "energy_above_hull_meV_per_atom": 27, "magnetic_order": "none"}, "notes_on_the_results": {"notes": ["Charges from +2 to −2 were calculated, in a supercell of 48 atoms whose images lie 9.7 Å apart. There, at one mean-value k-point, away from Γ, VASP relaxed 15 defect structures with PBEsol, and then, with r²SCAN, the best at each charge that the defect held. A relaxation stops, often at its first step in the second functional, once it is predicted to gain under 4 meV more in the first or 8 meV in the second, and that gain is counted. One that runs out of steps may have up to 50 meV left. The size correction (after Kumagai and Oba) uses a static permittivity of 15.1 to 16.4 by axis. Of two sites it is on the one that is lowest at a charge of +2, by 0.27 eV in PBEsol. Its other charges were started only there, and on another site its levels may differ.", "Aligned by the mean electrostatic potential, HSE06's valence-band top lies 0.38 eV below r²SCAN's, and its conduction-band bottom 0.24 eV above r²SCAN's, whose gap is 0.64 eV with the supercell's settings. These values leave out spin–orbit coupling, which narrows the ground state's gap by 0.02 eV. Unless it is said below, a deep level stays put while those edges move, so its depth changes by that edge's shift.", "The level (+2/0) takes more than one electron at once (negative U), and there the charge +1 lies 0.45 eV higher by a hydrogen-like estimate.", "At a charge of +2, its nearest Zn (at first 2.33 Å away) moves about 0.6 Å outwards, and its 3 nearest Hg (at first 2.57 Å away) move about 0.6 Å outwards. At a charge of 0, its nearest Zn (at first 2.33 Å away) moves about 0.6 Å outwards, and its 3 nearest Hg (at first 2.57 Å away) move about 0.6 Å inwards.", "These energies put the crystal 27 meV per atom above its competing phases of other formulas, which is within the functional's error, so it is taken as level with them, which narrows the chemical potentials' range or fixes them.", "With the Fermi level less than 0.24 eV above the valence-band top its energy is below zero, so it would form until it had pushed the Fermi level back.", "At a charge of −1, where it isn't stable, the last carriers may be the band's own, which only so small a cell holds near the defect.", "The remaining notes are on the crystal's structure and ground state.", "Without spin–orbit coupling, a narrow gap in r²SCAN of a compound of Sb, Te, Hg or Tl can be too wide as well as too narrow."]}, "run_times": {"this_property": ["Our DFT code, r²SCAN single point (12 atoms, 36 k-points): 11 s on 4 vCPUs (AMD EPYC).", "Our DFT code, HSE06 single point (12 atoms, 64 k-points): 1.7 min on 16 vCPUs (AMD EPYC).", "Our DFT code, r²SCAN single point with band energies (12 atoms, 64 k-points, bands at 4 k-points): 15 s on 4 vCPUs (AMD EPYC).", "Our DFT code, r²SCAN DFPT Γ-point phonons, permittivity and Born charges with their ground state (12 atoms, 126 k-points, further k-points of its own for the field's response): 1.8 min on 16 vCPUs (AMD EPYC).", "pydefect, finite-size charge corrections, 15 runs: 2 to 6 s each on 4 vCPUs, summing to 50 s.", "Its runs, timed or not, include those on the perfect crystal, and any on an element, but not those behind its hull of competing phases."]}}